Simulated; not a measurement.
{"formula": "MgCd4S5", "space_group": "R3m", "property": "second-order optical susceptibility", "method": {"name": "r²SCAN perturbation theory to third order, for the electrons at low frequency with the ions held, on the structure from r²SCAN+rVV10", "program": "The DFT code, with our own scripts for the figures over directions", "known_error": "In our tests on 17 crystals with gaps over 1.5 eV in r²SCAN, a main entry was typically 15% from the one measured with infrared light and at worst 3 times it, in NaNO₂, and small entries were far rougher."}, "notes": ["The response has local fields but no excitons, and keeps r²SCAN's own gap, which is about 1.8 eV on its k-mesh, though a mesh can miss the band edges.", "d is half of χ⁽²⁾, in Voigt's notation with x along a and z along c. Symmetry, and Kleinman's at low frequency, gives the entries that aren't listed, and all change sign in the inverted crystal.", "A powder's d is Kurtz and Perry's root mean square over orientations, which ignores phase matching. The largest d is a size, without its sign.", "The remaining notes are on the crystal's structure and ground state.", "The gap in r²SCAN+rVV10 is typically 20 to 30% too narrow, by our tests."], "structure": {"cell": {"a": 4.108, "c": 50.325}, "sites": [["Mg", "3a", 0, 0, 0], ["Cd", "3a", 0, 0, 0.2], ["Cd", "3a", 0, 0, 0.398], ["Cd", "3a", 0, 0, 0.6008], ["Cd", "3a", 0, 0, 0.7991], ["S", "3a", 0, 0, 0.1497], ["S", "3a", 0, 0, 0.3476], ["S", "3a", 0, 0, 0.5506], ["S", "3a", 0, 0, 0.7488], ["S", "3a", 0, 0, 0.9515]], "relaxed_in": "r²SCAN+rVV10", "starting_structure": "a calculated one from the Alexandria database"}, "values": {"powder_d_pm_per_V": 9.29, "largest_d_with_pump_and_harmonic_polarised_alike_pm_per_V": 12.9, "light_polarised_for_that_d": "at θ = 71° from z and φ = −30° from x", "d_pm_per_V": {"d33": -11.9, "d22": 9.41, "d31": 6.17}, "refractive_indices_for_light_polarised": {"across c": 2.258, "along c": 2.245}, "miller_ratio_pm_per_V": 0.137}, "ground_state": {"method": "r²SCAN+rVV10", "program": "dft", "energy_above_hull_meV_per_atom": 16, "magnetic_order": "none"}, "notes_on_the_results": {"notes": ["Miller's ratio is the powder's d over the cube of the mean linear susceptibility. The run bounds its own numerical error at 0.01 pm/V in an entry of d."]}, "run_times": {"this_property": ["r²SCAN DFPT Raman tensors and χ⁽²⁾ with their ground state (10 atoms, 49 k-points, 392-point k-mesh for the density and further k-points of its own for the field's response): 4.7 min on 16 vCPUs (AMD EPYC)."]}}